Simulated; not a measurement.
{"formula": "TlAgTe", "space_group": "Pnma", "property": "point defect", "of": {"defect": "interstitial Te"}, "method": {"name": "r²SCAN+rVV10 supercell at one k-point, searched from several starting structures in PBEsol, corrected for its size, and set against HSE06's band edges", "program": "VASP 6.6.1, with our DFT code for the band edges and the permittivity, and pydefect 0.10.1 for the correction"}, "notes": ["Charges from 0 to −2 were calculated, in a supercell of 48 atoms whose images lie 11.7 Å apart. There, at one mean-value k-point, away from Γ, VASP relaxed eight defect structures with PBEsol, and then, with r²SCAN+rVV10, the best at each charge that the defect held. A relaxation stops, often at its first step in the second functional, once it is predicted to gain under 4 meV more in the first or 8 meV in the second, and that gain is counted. One that runs out of steps may have up to 50 meV left. The size correction (after Kumagai and Oba) uses a static permittivity of 30 to 44 by axis.", "Only its likeliest places were calculated, so a lower one may have been missed. Only the nearest neighbours are listed, so longer bonds may be left out.", "The remaining notes are on the crystal's structure and ground state.", "r²SCAN+rVV10 puts Cu's and Ag's filled d levels too high, so such a compound's gap is typically 0.6 to 1.1 eV too narrow, and can close.", "With spin–orbit coupling a gap in r²SCAN+rVV10 is usually too narrow, so it needn't be nearer the real one than the gap without."], "caution": "Some of these results are doubtful; see the notes after them.", "values": {"stable_charges": null, "transition_levels": null, "formation_energy_with_fermi_level_at_valence_band_top_eV": null, "formation_energy_with_fermi_level_in_mid_gap_eV": null}, "structure": {"cell": {"a": 8.696, "b": 4.885, "c": 7.823}, "sites": [["Tl", "4c", 0.0144, 0.25, 0.1761], ["Ag", "4c", 0.335, 0.25, 0.916], ["Te", "4c", 0.1842, 0.25, 0.6013]], "relaxed_in": "r²SCAN+rVV10", "starting_structure": "a measured one from the Crystallography Open Database"}, "ground_state": {"method": "r²SCAN+rVV10", "program": "our DFT code", "energy_above_hull_meV_per_atom": 0, "magnetic_order": "none"}, "notes_on_the_results": {"notes": ["The band edges are HSE06's, by our DFT code, 1.1 eV apart. Aligned by the mean electrostatic potential, HSE06's valence-band top lies 0.23 eV below r²SCAN+rVV10's, and its conduction-band bottom 0.03 eV above r²SCAN+rVV10's, whose gap is 0.83 eV with the supercell's settings. These values leave out spin–orbit coupling, which narrows the ground state's gap by 0.25 eV. Unless it is said below, a deep level stays put while those edges move, so its depth changes by that edge's shift.", "The defect's levels aren't settled, since at a charge of −2 the whole cell rearranged. Started from the same rearrangement, the perfect supercell gains nothing that matters in PBEsol, so the rearrangement is the defect's own, and reaches too far for this cell.", "The study goes on without counting those runs of the defect, so none of the numbers below is settled. That leaves no calculated state at a charge of −2, though one there may be stable. It may lie far lower, so any formation energy below may be far too high, and any charge beyond those that were calculated is a guess. The states that are counted give no level in the gap.", "At a charge of 0, it has 2 Ag at 2.83 Å, 2 Te at 2.93 Å and 2 Tl at 3.12 Å, and 2 Ag atoms have moved 0.8 Å away from it.", "Formation energy, not settled: 1.12 eV with the Fermi level in mid-gap (1.12 eV at the valence-band top and 1.12 eV at the conduction-band bottom), under the conditions of growth that favour the defect most, with a chemical potential, counted from the element at 0 K, of −0.01 eV for Te, in equilibrium with solid TlAgTe₂ from Alexandria. Under the conditions that favour it least, it costs 0.41 eV more.", "At a charge of 0 and −2 at least one starting structure didn't settle, or rearranged the whole cell, and is left out. No run was made at a positive charge, since the search stops where PBEsol shows no level of the defect's own for more holes, so such a state isn't ruled out.", "These further numbers aren't settled. A state at a charge of −2 isn't counted, since the whole cell rearranged. If it is counted, then by r²SCAN+rVV10's own states, at 0 and −2, the uncounted state at a charge of −2 misses being stable by 0.23 eV."], "on_the_method": {"known_error": "This sort of defect wasn't checked systematically, but donors' levels deeper than 0.1 eV were 0.4 eV from measured ones on average, and anion vacancies' 0.6 eV; formation energies were 0.5 eV off for Schottky and Frenkel pairs, nearly all in halides, and a like calculation of neutral oxygen vacancies was 0.8 eV off."}}, "run_times": {"this_property": ["Our DFT code, r²SCAN single point, 2 runs (12 atoms): 9 s (45 k-points) and 13 s (128 k-points) on 4 vCPUs (Intel Xeon 6975P-C).", "Our DFT code, r²SCAN single point with band energies, 5 runs (12 atoms, 72 k-points): from 12 s (bands at 10 k-points) to 38 s (bands at 87 k-points) on 4 vCPUs, summing to 1.9 min.", "Our DFT code, HSE06 single point with band energies (12 atoms, 54 k-points, bands at 8 k-points): 5.2 min on 16 vCPUs (AMD EPYC).", "Our DFT code, HSE06 single point (12 atoms, 54 k-points): 2.1 min on 16 vCPUs (AMD EPYC).", "Our DFT code, r²SCAN single point with band energies (12 atoms, 72 k-points, bands at 4 k-points): 17 s on 4 vCPUs (AMD EPYC).", "Our DFT code, r²SCAN DFPT Γ-point phonons, permittivity and Born charges with their ground state (12 atoms, 72 k-points, 270-point k-mesh for the density and further k-points of its own for the field's response): 3.3 min on 16 vCPUs (AMD EPYC).", "pydefect, finite-size charge corrections, 4 runs: 2 to 3 s each on 4 vCPUs (AMD EPYC), summing to 9 s.", "Its runs, timed or not, include those on the perfect crystal, and any on an element, but not those behind its hull of competing phases."]}}